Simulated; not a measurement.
{"material": "rutile TiO₂ with 1 C for Ti in 8 formula units, stress-free", "wanted": "its permittivity, soft modes and gap, as a capacitor's dielectric", "series": ["rutile TiO₂ with 1 M for Ti in 8 formula units, stress-free: M changes", "rutile TiO₂ with n times 1 C for Ti, in the lowest arrangement found, stress-free: the share changes", "rutile TiO₂ with n times 1 C for Ti, with its cations in a quasi-random order, stress-free: the share changes"], "method": "Plane-wave PAW DFT in VASP 6.6.1 (a patched build, r10), at 0 K and without spin, in a neutral periodic cell, Ti₇CO₁₆. It has a cutoff of 600 eV, mostly the GW potentials, a correction for Pulay stress, and 16 k-points, moved a quarter of a step off Γ. The learned potential PET-MAD searched for distortions from 34 shaken starts, and PBEsol relaxed its lowest minimum. Each functional relaxed the atoms and the lattice itself, and went on downhill wherever a vibration at Γ was unstable, alone or with a strain, whose stiffness was taken from the learned potential. So only distortions with this cell's period were tried. Force constants are by central differences: along all 69 directions in PBEsol, and along the soft and polar ones (14 in r²SCAN+rVV10 and 15 in the LDA) in the others, with PBEsol's between the rest. Optical permittivities and Born charges are by perturbation theory, which VASP doesn't have for meta-GGAs. So each permittivity that is labelled r²SCAN+rVV10 has that functional's structure and forces, but PBEsol's optical part and Born charges on that structure. For fields of 1 MV/cm, the atoms are relaxed at fixed strain under the field's forces on their zero-field Born charges, with the symmetry that the field leaves. Gaps are on a finer mesh through Γ. A hybrid's is for the r²SCAN+rVV10 structure, as PBEsol's gap there plus the hybrid's change from it on a coarse mesh. The dielectric-dependent hybrid is PBE0 with its share of exact exchange set to 1 over PBEsol's mean optical permittivity there.", "definitions": "Permittivities are relative and at fixed strain, for one domain with classical ions at 0 K, and have no part from moving walls, hopping defects or carriers. a, b and c are the conventional axes of the ideal rutile structure, as this cell deforms them. Where it shears them, values along a, b and c are along the three perpendicular directions that lie nearest to them. A mean is a third of the trace. A numerical range is for every force constant being 0.1 eV/Å² stiffer or softer, and a permittivity is given as over a value where a direction that carries a dipole is too flat to resolve. The permittivity between two fields is the change in electric displacement over the change in field, each applied to the relaxed cell. An axis's soft mode is the lowest transverse vibration that gives at least a tenth of the ions' permittivity along it, or else the one that gives most. Where several give about a tenth, a slight change in the forces can change which that is. A negative frequency is an imaginary one. A polar distortion is one that allows a polarisation which the ions on their ideal sites wouldn't, and may be only a dopant's off-centring. Shifts are from the nearest ideal sites, less the anions' mean shift. Their polarisation has no part from the electrons, and includes that of the atoms that move around a dopant or vacancy, which isn't ferroelectricity. Space groups hold within 0.012 Å, and coordinations are Hoppe's effective ones. A cell's framework is the bonds of the cations on Ti's sites, up to 1.3 times each one's mean length. The cell counts as its phase while it keeps most of the ideal framework's bonds, gains few others, and keeps roughly its shape, so it may be tilted, distorted, or rebuilt around a dopant.", "known_errors": ["Against measurements, where the first method is judged by marks that were set beforehand. In these checks alone, a cell with any polar distortion counts as having a 1/ε of 0, since none of the measured crystals is ferroelectric.", "1/ε of rutile, anatase, SnO₂ and GeO₂ at room temperature, in r²SCAN+rVV10, PBEsol and the LDA: 7 values are off by a mean 27%, 31% and 21%, or with signs −23%, −31% and −19% (mark 20%). That misses.", "1/ε of rutile, titanates and BaZrO₃ under 50 K, in r²SCAN+rVV10, PBEsol and the LDA: 6 values are off by a mean 32%, 49% and 31%, or with signs −27%, −49% and −2.7% (mark 20%). That misses.", "1/ε between undoped oxides or their axes, in r²SCAN+rVV10, PBEsol and the LDA: 20 changes are off by 23%, 24% and 26% of their mean size (mark 50%); the sign is right in 20, 20 and 20 of 20 (mark 80%). That passes. Scored again afterwards, with each polar cell's own permittivity: 20 changes are off by 24%, 26% and 26% of their mean size; the sign is right in 20, 19 and 20 of 20.", "1/ε with doping or alloying, in rutile, perovskites and MgO, where Al in rutile has only a sign, in r²SCAN+rVV10, PBEsol and the LDA: 7 changes are off by 132%, 122% and 136% of their mean size (mark 50%); the sign is right in 8, 5 and 7 of 10 (mark 80%). That misses. Scored again afterwards, with each polar cell's own permittivity: 7 changes are off by 62%, 72% and 63% of their mean size; the sign is right in 8, 6 and 7 of 10.", "SrTiO₃'s permittivity between ±1 MV/cm at room temperature, from a fit that is probably extrapolated, and which of two directions in rutile a field lowers more, in r²SCAN+rVV10, PBEsol and the LDA: 1 value is off by 39%, 54% and 17%, or with signs 39%, 54% and 17% (mark 30%); the sign is right in 1, 1 and 1 of 1 (mark 100%). That misses.", "Undoped oxides' soft modes at room temperature, in r²SCAN+rVV10, PBEsol and the LDA: 11 values are off by a mean 17%, 27% and 15%, or with signs −14%, −27% and −9% (mark 15%). That misses.", "Undoped oxides' lattice constants at room temperature, in r²SCAN+rVV10, PBEsol and the LDA: 12 values are off by a mean 0.2%, 0.3% and 1.2%, or with signs −0.2%, −0.3% and −1.2% (mark 0.5%). That passes.", "Undoped oxides' optical permittivity, which for the first method is PBEsol's on its structure, in r²SCAN+rVV10, PBEsol and the LDA: 7 values are off by a mean 15%, 16% and 15%, or with signs 15%, 16% and 15% (mark 10%). That misses.", "Undoped oxides' gaps, mostly optical ones, in HSE06, the dielectric-dependent hybrid, r²SCAN+rVV10, PBEsol and the LDA: 18 values are off by a mean 8%, 6%, 29%, 42% and 40%, or with signs −2.6%, 3.0%, −29%, −42% and −40% (mark 10%); 11 changes are off by 38%, 20%, 38%, 48% and 43% of their mean size (mark 50%); the sign is right in 10, 11, 10, 9 and 10 of 11 (mark 80%). That passes.", "Undoped rutile TiO₂ is much too soft here. Its permittivity in r²SCAN+rVV10 is about 270 along a and 440 along c, against a measured 90 and 167 at room temperature, and 115 and 251 at 4 K (Samara and Peercy). So it probably turns polar too readily with strain or dopants. In PBEsol even the stress-free crystal distorts, by its vibration at (½, ½, ¼), which the real one doesn't.", "A ferroelectric cell's permittivity is that of one frozen domain. So a dopant or strain that makes it more polar can lower it here, and yet raise it at room temperature, by bringing the Curie point nearer. No such permittivity has a check against measurements.", "A finer k-mesh moved a soft mode's force constant by up to 0.1 eV/Å² in rutile, anatase and SrTiO₃, which is about 3% of a permittivity of 100, and 30% of one of 1,000. Equivalent axes can differ by as much. Four cases were repeated whole on finer meshes, which moved their gaps by under 1%.", "In the first 63 repeats in Quantum ESPRESSO, with other potentials, PBEsol's 1/ε differed by a median 3%. Soft crystals differed more: KTaO₃'s permittivity was about 330 here and 2,500 there, and BaO's 109 and 75.", "A doped cell is one arrangement, and not an average over them. So the arrangement, and the cell's shape, can decide the sign of a change, and of a trend with the share.", "The learned potential slightly favours polar forms. Of the first 135 cells that were searched again from another seed, two ended lower, by 1 and 4 meV per formula unit. "], "doubts": ["Some of these results are doubtful; see the notes after them."], "static_permittivity_along_a_b_c": {"r²SCAN+rVV10": [66.6, 65.2, 93.3], "PBEsol": [57.6, 52.0, 102], "LDA": [64.3, 59.6, 87.6]}, "mean_static_permittivity": {"r²SCAN+rVV10": 75.0, "PBEsol": 70.7, "LDA": 70.5}, "principal_static_permittivities": {"r²SCAN+rVV10": [55.9, 75.9, 93.3], "PBEsol": [44.6, 65.1, 102], "LDA": [51.9, 72.0, 87.6]}, "optical_permittivity_along_a_b_c": {"PBEsol on the r²SCAN+rVV10 structure": [6.09, 5.91, 7.41], "PBEsol": [6.02, 5.84, 7.34], "LDA": [6.18, 6.03, 7.48]}, "along c (the most polarisable axis in PBEsol)": {"static_permittivity's_numerical_range": {"r²SCAN+rVV10": [89.8, 97.2], "PBEsol": [97.9, 107], "LDA": [84.6, 90.9]}, "permittivity_between_fields_of_±1_MV_per_cm": {"r²SCAN+rVV10": 92.5, "PBEsol": 101, "LDA": 86.3}, "polarisation_gained_in_each_field_uC_per_cm2": {"r²SCAN+rVV10": [8.1, 8.1], "PBEsol": [8.87, 8.87], "LDA": [7.56, 7.56]}, "energy_stored_in_each_field_J_per_cm3": {"r²SCAN+rVV10": [4.02, 4.02], "PBEsol": [4.39, 4.39], "LDA": [3.74, 3.74]}}, "soft_mode_along_a_b_c_per_cm": {"r²SCAN+rVV10": [77, 77, 97], "PBEsol": [130, 93, 96], "LDA": [84, 84, 99]}, "its_share_of_the_ions'_permittivity": {"r²SCAN+rVV10": [0.16, 0.51, 0.41], "PBEsol": [0.26, 0.34, 0.48], "LDA": [0.16, 0.45, 0.36]}, "the_cell's_lowest_and_highest_optical_vibration_per_cm": {"PBEsol": [93, 1368]}, "gap_eV": {"r²SCAN+rVV10": 2.54, "PBEsol": 2.2, "LDA": 2.14, "HSE06": 3.75, "dielectric-dependent hybrid": 3.6}, "dielectric-dependent_hybrid's_share_of_exact_exchange": 0.155, "space_group": {"r²SCAN+rVV10": "Cm, with a polar distortion", "PBEsol": "Cm, with a polar distortion", "LDA": "Cm, with a polar distortion"}, "a_b_c_A": {"r²SCAN+rVV10": [4.666, 4.606, 2.927], "PBEsol": [4.688, 4.623, 2.917], "LDA": [4.621, 4.568, 2.897]}, "angles_deg": {"r²SCAN+rVV10": [90.0, 90.0, 88.9], "PBEsol": [90.0, 90.0, 88.6], "LDA": [90.0, 90.0, 89.2]}, "volume_per_formula_unit_A3": {"r²SCAN+rVV10": 31.45, "PBEsol": 31.6, "LDA": 30.57}, "mean_polar_shift_of_Ti_along_a_b_c_A": {"r²SCAN+rVV10": [-0.026, 0.033, 0.0], "PBEsol": [-0.011, 0.046, 0.0], "LDA": [-0.028, 0.025, 0.0]}, "polarisation_of_the_ions'_shifts_by_formal_charges_uC_per_cm2": {"r²SCAN+rVV10": 33.8, "PBEsol": 31.5, "LDA": 34.9}, "what_explains_them_in_r²SCAN+rVV10": {"by_element": {"Ti": {"mean_bond_A": 1.919, "shortest_bond_A": 1.77, "coordination": 5.2, "largest_shift_A": 0.2, "mean_PBEsol_born_charge_along_a_b_c_e": [5.69, 5.32, 7.07]}, "C": {"mean_bond_A": 1.293, "shortest_bond_A": 1.293, "coordination": 3.0, "largest_shift_A": 1.14, "mean_PBEsol_born_charge_along_a_b_c_e": [0.77, 3.72, 3.99]}, "O": {"largest_shift_A": 0.4, "mean_PBEsol_born_charge_along_a_b_c_e": [-2.54, -2.56, -3.34]}}, "framework's_bonds": {"ideal": 48, "lost": 3, "new": 0}, "valence_edge": {"over_the_mean_potential_at_the_oxygen_cores_eV": 122.81, "elements'_shares": {"O": 0.97}}, "conduction_edge": {"over_the_mean_potential_at_the_oxygen_cores_eV": 125.35, "elements'_shares": {"Ti": 0.94, "O": 0.06}}}, "changes": {"from": "rutile TiO₂, stress-free", "1000 over the mean static permittivity": {"r²SCAN+rVV10": 10.2, "PBEsol": 12.1, "LDA": 10.1, "methods_agree_on_the_sign": "yes"}, "the permittivity between fields of ±1 MV/cm along the most polarisable axis": {"r²SCAN+rVV10": -211.5, "PBEsol": -314.0, "LDA": -185.7, "methods_agree_on_the_sign": "yes"}, "the gap, in eV": {"r²SCAN+rVV10": 0.33, "PBEsol": 0.33, "LDA": 0.3, "HSE06": 0.35, "dielectric-dependent hybrid": 0.6, "methods_agree_on_the_sign": "yes"}}, "r²SCAN+rVV10_structure": {"cell_A": [[4.709, 4.648, 0.0], [4.624, -4.563, 0.0], [-4.666, -0.043, -5.854]], "fractional_positions": {"Ti": "0.3994 0.8702 0.7481; 0.9013 0.3722 0.7519; 0.2742 0.2442 0.5080; 0.6249 0.1339 0.2500; 0.0162 0.9861 0.9920; 0.7238 0.7574 0.4960; 0.4778 0.5114 0.0040", "C": "0.9970 0.5210 0.2500", "O": "0.3774 0.1813 0.7475; 0.3950 0.5791 0.7555; 0.0362 0.6948 0.4433; 0.4689 0.7726 0.5195; 0.1093 0.3566 0.2500; 0.1345 0.9642 0.2500; 0.1994 0.5030 0.9805; 0.8894 0.0736 0.7445; 0.8798 0.6838 0.7525; 0.5615 0.2593 0.5035; 0.9483 0.2588 0.5012; 0.6140 0.4330 0.2500; 0.3080 0.0058 0.9965; 0.6971 0.0077 0.9988; 0.6237 0.8284 0.2500; 0.8429 0.5015 0.0567"}}, "notes_on_the_results": {"doubts": ["In r²SCAN+rVV10, PBEsol and the LDA the cell is polar, so its permittivity may be a frozen ferroelectric's, and far from that at room temperature."]}, "run_times": ["a search with the learned potential PET-MAD, 3 runs (24 atoms): 77 to 176 s each on 16 vCPUs (AMD EPYC, Intel Xeon).", "PBEsol relaxation in VASP, 6 runs (24 atoms): 54 to 309 s each on 16 vCPUs (AMD EPYC, Intel Xeon).", "PBEsol forces on displaced atoms in VASP, 13 runs (24 atoms): 576 to 1,456 s each on 16 vCPUs (AMD EPYC, Intel Xeon).", "r²SCAN+rVV10 relaxation in VASP, 4 runs (24 atoms): 396 to 1,224 s each on 16 vCPUs (AMD EPYC).", "PBEsol permittivity and Born charges by perturbation theory in VASP, 3 runs (24 atoms): 585 to 980 s each on 16 vCPUs (AMD EPYC, Intel Xeon).", "r²SCAN+rVV10 forces on displaced atoms in VASP, 11 runs (24 atoms): 588 to 1,568 s each on 16 vCPUs (AMD EPYC, Intel Xeon).", "r²SCAN+rVV10 relaxation under constant forces in VASP (24 atoms): 1,269 s on 16 vCPUs (AMD EPYC).", "r²SCAN+rVV10 levels on a fine mesh in VASP (24 atoms): 492 s on 16 vCPUs (Intel Xeon).", "PBEsol relaxation under constant forces in VASP (24 atoms): 356 s on 16 vCPUs (AMD EPYC).", "PBEsol levels on a fine mesh in VASP, 4 runs (24 atoms): 176 to 331 s each on 16 vCPUs (AMD EPYC, Intel Xeon).", "LDA relaxation in VASP, 3 runs (24 atoms): 114 to 519 s each on 16 vCPUs (AMD EPYC, Intel Xeon).", "LDA forces on displaced atoms in VASP, 5 runs (24 atoms): 362 to 1,087 s each on 16 vCPUs (AMD EPYC).", "LDA permittivity and Born charges by perturbation theory in VASP (24 atoms): 1,198 s on 16 vCPUs (AMD EPYC).", "LDA relaxation under constant forces in VASP (24 atoms): 305 s on 16 vCPUs (AMD EPYC).", "LDA levels on a fine mesh in VASP (24 atoms): 294 s on 16 vCPUs (AMD EPYC).", "HSE06 single point in VASP, 3 runs (24 atoms): 570 to 669 s each on 32 vCPUs (AMD EPYC).", "dielectric-dependent hybrid single point in VASP (24 atoms): 408 s on 32 vCPUs (Intel Xeon)."]}